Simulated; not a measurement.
{"formula": "IrGa2Sn", "space_group": "Cmcm", "property": "Bader charges", "method": {"name": "r²SCAN, with Bader's analysis of the density", "program": "our DFT code", "known_error": "In our tests on over 100 crystals, our DFT code's and VASP's mean charges of an element differed by 0.01 e in the median, and by about 0.3 e at most, in perchlorates, where our DFT code's match a calculation with all the electrons."}, "notes": ["A Bader charge is not an oxidation state: in a salt it's usually smaller, and in an alloy it also counts how the atoms share the space.", "Our own script averages the atoms' charges, and gives any maximum of the density on a bond between two like atoms of a non-metal or metalloid to those atoms.", "Electrons between the atoms, as in an electride, count as an atom's unless the density has a maximum there.", "The values leave out spin–orbit coupling.", "The remaining notes are on the crystal's structure and ground state.", "r²SCAN puts grey tin, the reference for Sn, about 0.1 eV per atom too far below white tin, the metal (against the real difference in Mehl et al., arXiv:2010.07168). So a metal's formation energy can be about 0.1 eV too high for each Sn atom, as our fit to measured intermetallics also finds, with a wide scatter. That changes its energy above the hull only where elemental Sn is a competing phase."], "values": {"mean_charges_e": {"Ir": -1.35, "Ga": 0.31, "Sn": 0.73}, "mean_basin_volumes_Å3": {"Ir": 21.8, "Ga": 15.2, "Sn": 18.7}}, "structure": {"cell": {"a": 3.793, "b": 9.069, "c": 8.246}, "sites": [["Ir", "4c", 0, 0.2179, 0.25], ["Ga", "8f", 0, 0.3596, 0.5404], ["Sn", "4c", 0, 0.9287, 0.25]], "relaxed_in": "r²SCAN", "starting_structure": "a calculated one from the Alexandria database"}, "ground_state": {"method": "r²SCAN", "program": "our DFT code", "energy_above_hull_meV_per_atom": 115, "magnetic_order": "none"}, "run_times": {"this_property": ["Our DFT code, r²SCAN single point with Bader charges (8 atoms, 640 k-points): 39 s on 4 vCPUs (AMD EPYC)."]}}